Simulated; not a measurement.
{"what": "The passage of one Zn atom through graphene with a single C vacancy whose 3 rim atoms are replaced by N.", "series": ["Metals through graphene with a single C vacancy whose 3 rim atoms are replaced by N (the metal changes)", "Zn through openings in graphene (the opening changes)"], "method": "Plane-wave PAW DFT in our DFT code, with a smooth cutoff about 510 eV, Gaussian smearing of 0.05 eV, a dipole correction and a search for lower electronic states at each minimum and top. Structures, and every value that names no other method, are from r²SCAN+rVV10 on a shifted 2×2 k-mesh, at its own lattice constant. The values of HSE06+rVV10, rev-vdW-DF2, RPBE are single points at those structures, and not their own minima or saddles. HSE06's rVV10 has our DFT code's own fitted damping. RPBE has no dispersion. Each value under energies includes the change that r²SCAN+rVV10 gave on a shifted 4×4 k-mesh. The periodic cell is neutral, with one guest, and the sheet free-standing, with no substrate, metal film or field. Energies are static, with no zero-point or thermal terms, and with collinear spin and no spin–orbit coupling.", "search": "The learned potential PET-MAD-S 1.6 proposed the structures: it dropped the atom on up to ten spots of each face (or of one, where they're alike) and put it at 16 random places in the sheet, all within 2.3 Å of the defect's middle, and relaxed 4 ways through, of which 1 had its minima relaxed in DFT. The minima and tops given here were then relaxed in r²SCAN+rVV10, with every atom free and the cell fixed, the tops by a climbing elastic band. The atom was also dropped into the widest channel in r²SCAN+rVV10 itself. The path is the lowest over all those hops, which may be joined through copies by symmetry. Hops that looked far lower than the highest weren't climbed. No path was tried on which the atom stays behind in place of one of the sheet's, so a lower route may exist.", "lab_check": "The barriers are unchecked, as we found no measured one for a metal's passage through a known opening. Against related measurements, mostly on supported sheets or bulk crystals, r²SCAN+rVV10 missed two of our marks. Taking a top under the free atom's energy plus 0.3 eV as passable, it gave 4 of 5 reported outcomes (3 of them inferred with DFT's help), but not the only one that was blocked, Au at bilayer silica. For K on graphene it gave a binding 46% (0.46 eV) stronger, and a height just over 7% lower, than those on graphite, against marks of 25% and 7%. It met our marks on 6 bond lengths in graphene's holes (1.2% off on average; 4 are EXAFS fits of N-doped carbon powders) and on adatoms' sites and magnetism (5 of 6 right, but not Co's site).", "known_errors": "The search can miss a lower path or minimum. A second one, with other random starts and twice the effort, moved 5 of 58 random cases' barriers by over 0.1 eV: one down by 0.4 eV (53%), and four up by 8 to 14%. Another learned potential led DFT to a barrier over 0.1 eV lower in 2 of 27 (by 4 to 5%), and to such a deeper minimum in 1 of 28 (by 7% of its binding). Cells about twice as large moved 10 barriers by 0.05 eV on average (1.5% of their mean, but 45% of the smallest), and their binding energies by up to 7%, though the cases that depend most on the k-mesh weren't among them. In 4 cases VASP, on the same structures, differed by up to 0.02 eV in the barrier (at most 8%) and up to 0.13 eV in the binding energy (29% of that one).", "definitions": "A minimum counts if the guest has pulled none of the sheet's atoms from its place and lies within 3.1 Å of the defect's axis, or else only where no other was found. A landing is the lowest such one that an atom dropped from that side relaxed into, which can lie within the sheet, or at which the proposed paths stopped at over 0.5 Å from the middle on that side, if the way from there has the same top. A barrier is the path's top over that landing, so it leaves out the energy to get away again afterwards. The binding energy is the free atom's and the empty sheet's, less that of the deepest minimum that counts, which needn't lie on the path. A height is over the sheet's middle plane, as that lies about the atom. The solid metal is hcp Zn.", "empty_sheet": {"cell": "N3C68", "unstrained_lattice_constant_A": 2.455, "faces_are_alike": true, "widest_straight_channel_radius_to_the_nuclei_A": 1.5, "buckling_A": 0.37, "cell_moment_muB": {"r²SCAN+rVV10": 1.0, "HSE06+rVV10": 1.0, "rev-vdW-DF2": 0.68, "RPBE": 0.87}, "work_function_of_the_upper_face_eV": 4.62, "about": "This is the lowest form that was found from starts near the plain cut. One whose atoms have hopped to other sites could be lower.", "largest_move_as_the_opening_relaxed_A": 0.21}, "free_atom_moment_muB": {"r²SCAN+rVV10": 0.0, "HSE06+rVV10": 0.0, "rev-vdW-DF2": 0.0, "RPBE": 0.0}, "outcome": "In r²SCAN+rVV10 the opening holds the atom 2.0 eV more tightly than the perfect sheet does, so getting away costs more than passing.", "energies": {"barrier_from_above_eV": {"r²SCAN+rVV10": 1.19, "HSE06+rVV10": 1.11, "rev-vdW-DF2": 1.31, "RPBE": 1.61}, "binding_energy_eV": {"r²SCAN+rVV10": 2.18, "HSE06+rVV10": 2.04, "rev-vdW-DF2": 1.57, "RPBE": 1.0}, "top_over_the_free_atom_eV": {"r²SCAN+rVV10": -0.99, "HSE06+rVV10": -0.93, "rev-vdW-DF2": -0.26, "RPBE": 0.61}, "deepest_minimum_over_the_solid_metal_eV": {"r²SCAN+rVV10": -0.49}, "top_over_the_solid_metal_eV": {"r²SCAN+rVV10": 0.7}, "deepest_minimum_over_an_adatom_on_the_perfect_sheet_eV": {"r²SCAN+rVV10": -2.03, "HSE06+rVV10": -1.89, "rev-vdW-DF2": -1.45, "RPBE": -1.1}, "top_over_an_adatom_on_the_perfect_sheet_eV": {"r²SCAN+rVV10": -0.84, "HSE06+rVV10": -0.78, "rev-vdW-DF2": -0.14, "RPBE": 0.52}}, "agreement": {"barrier_from_above": "The 4 functionals span 0.50 eV (42% of r²SCAN+rVV10's value), and agree on the sign.", "binding_energy": "The 4 functionals span 1.18 eV (54% of r²SCAN+rVV10's value), and agree on the sign.", "top_over_the_free_atom": "The 4 functionals span 1.60 eV (162% of r²SCAN+rVV10's value), and differ in sign."}, "rates": {"about": "log₁₀ of the passages a second of an atom at the upper landing, by Arrhenius's law with an assumed, and not calculated, attempt frequency of 10¹³ per second. It leaves out getting away on the far side, and the atom's leaving by easier ways.", "at_100_C": {"r²SCAN+rVV10": -3.1, "HSE06+rVV10": -2.0, "rev-vdW-DF2": -4.7, "RPBE": -8.7, "spread_in_decades": 6.8}, "at_400_C": {"r²SCAN+rVV10": 4.1, "HSE06+rVV10": 4.7, "rev-vdW-DF2": 3.2, "RPBE": 0.9, "spread_in_decades": 3.7}}, "landing_from_above": {"height_A": 1.45, "nearest_neighbours_A": {"N": [2.02, 2.02, 2.02]}, "guest_hirshfeld_moment_muB": 0.74, "guest_bader_charge_e": 0.66, "largest_move_of_a_sheet_atom_A": 0.54, "cell_moment_muB": {"r²SCAN+rVV10": 1.0, "HSE06+rVV10": 1.0, "rev-vdW-DF2": 0.98, "RPBE": 0.99}, "work_function_of_the_upper_face_eV": 4.21}, "top_of_the_path": {"height_A": 0.04, "nearest_neighbours_A": {"N": [1.72, 1.73, 1.73]}, "guest_hirshfeld_moment_muB": 0.0, "guest_bader_charge_e": 1.18, "largest_move_of_a_sheet_atom_A": 0.58, "cell_moment_muB": {"r²SCAN+rVV10": 0.0, "HSE06+rVV10": 0.0, "rev-vdW-DF2": 0.0, "RPBE": 0.0}, "work_function_of_the_upper_face_eV": 3.55, "energy_of_bending_the_sheet_alone_eV": 1.66}, "path": {"about": "From above to below, in r²SCAN+rVV10, without the finer mesh. Energies count from the landing from above, and the images' include the smearing's entropy.", "steps": [{"minimum_eV": 0.0, "height_A": 1.45, "nearest_neighbours_A": {"N": [2.02, 2.02, 2.02]}}, {"hop": "climbed", "top_eV": 1.29, "images_height_A": [1.45, 1.31, 0.04, -0.78, -1.41, -1.45], "images_eV": [0.0, 0.27, 1.29, 0.69, 0.08, 0.0], "images_cell_moment_muB": [1.0, 1.0, 0.0, 0.0, 1.0, 1.0]}, {"minimum_eV": 0.0, "height_A": -1.45, "nearest_neighbours_A": {"N": [2.02, 2.02, 2.02]}}], "crosses_this_far_from_the_axis_A": 0.0}, "structures": {"about": "Cartesian positions in Å, from r²SCAN+rVV10, of the guest and of 24 of the sheet's atoms about its way.", "cell": [[14.728, 0.0, 0.0], [-7.364, 12.755, 0.0], [0.0, 0.0, 14.0]], "empty": ["N 1.30 -0.75 -0.04", "C -1.17 2.14 -0.05", "N -0.01 1.50 -0.17", "C -1.22 3.56 -0.01", "C 1.27 -2.08 0.02", "C 2.47 -2.84 0.02", "C 2.44 -0.06 -0.05", "C 3.70 -0.72 -0.03", "C 1.16 2.13 -0.10", "C 2.41 1.39 -0.09", "C 0.00 4.27 -0.02", "C 1.22 3.56 -0.03", "C 3.70 -2.13 0.00", "C 3.64 2.10 -0.06", "C -3.69 -0.72 0.01", "C -3.69 -2.13 0.02", "C -2.47 -2.83 0.03", "C -2.44 -0.05 0.07", "N -1.30 -0.74 0.20", "C -3.65 2.10 0.01", "C -2.41 1.39 0.01", "C 0.00 -4.20 0.05", "C -1.26 -2.08 0.10", "C 0.00 -2.78 0.07"], "landing_from_above": ["Zn 0.00 0.00 1.67", "N 1.34 -0.77 0.37", "C -1.19 2.16 0.19", "N 0.00 1.54 0.36", "C -1.23 3.56 0.01", "C 1.27 -2.11 0.19", "C 2.47 -2.84 0.01", "C 2.46 -0.05 0.19", "C 3.70 -0.72 0.01", "C 1.19 2.16 0.19", "C 2.42 1.40 0.19", "C 0.00 4.27 -0.03", "C 1.23 3.56 0.01", "C 3.69 -2.13 -0.03", "C 3.65 2.11 0.07", "C -3.70 -0.72 0.01", "C -3.69 -2.13 -0.03", "C -2.47 -2.84 0.02", "C -2.46 -0.05 0.19", "N -1.34 -0.77 0.37", "C -3.65 2.11 0.07", "C -2.42 1.40 0.19", "C 0.00 -4.22 0.07", "C -1.27 -2.11 0.19", "C 0.00 -2.79 0.19"], "top_of_the_path": ["Zn 0.01 0.00 -0.03", "N 1.45 -0.84 0.42", "C -1.22 2.22 -0.35", "N 0.02 1.69 -0.38", "C -1.24 3.61 -0.21", "C 1.30 -2.17 0.25", "C 2.50 -2.88 0.19", "C 2.53 -0.04 0.24", "C 3.75 -0.72 0.18", "C 1.23 2.22 -0.11", "C 2.43 1.41 0.09", "C 0.00 4.29 -0.10", "C 1.25 3.61 -0.04", "C 3.71 -2.14 0.18", "C 3.67 2.12 0.10", "C -3.75 -0.73 -0.20", "C -3.72 -2.15 -0.09", "C -2.50 -2.89 -0.03", "C -2.53 -0.05 -0.34", "N -1.45 -0.86 -0.36", "C -3.67 2.12 -0.26", "C -2.43 1.40 -0.36", "C 0.00 -4.24 0.11", "C -1.30 -2.17 -0.09", "C 0.00 -2.80 0.11"]}, "run_times": ["relaxation with r²SCAN+rVV10 in our DFT code (2 atoms): 4 s on 8 vCPUs (AMD EPYC).", "starting structures, relaxed by the learned potential PET-MAD-S 1.6 (71 atoms): 63 s on 4 vCPUs (AMD EPYC).", "r²SCAN+rVV10 relaxations in our DFT code, with searches for lower electronic states, 7 runs (71 to 72 atoms): 146 to 384 s each on 16 vCPUs (AMD EPYC, Intel Xeon).", "a search for resting places and paths, by the learned potential PET-MAD-S 1.6 (72 atoms): 405 s on 8 vCPUs (AMD EPYC).", "r²SCAN+rVV10 climbing elastic band in our DFT code, with a search for lower electronic states at its top (72 atoms): 985 s on 16 vCPUs (AMD EPYC).", "single points in our DFT code, with searches for lower electronic states, by r²SCAN+rVV10, rev-vdW-DF2, RPBE, 4 runs (1 to 72 atoms): 21 to 582 s each on 16 vCPUs (AMD EPYC).", "HSE06+rVV10 single point in our DFT code, started from r²SCAN+rVV10's, with searches for lower electronic states, 4 runs (1 to 72 atoms): 19 to 43 s each on one H200.", "single points in our DFT code, with searches for lower electronic states, by r²SCAN+rVV10 (71 atoms): 150 s on 16 vCPUs (AMD EPYC).", "r²SCAN+rVV10 relaxation of the solid metal in our DFT code (2 atoms): 8 s on 8 vCPUs (AMD EPYC)."]}